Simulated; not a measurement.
{"formula": "BaZr(IO3)6", "space_group": "P-1", "property": "electric field gradients and quadrupole couplings", "method": {"name": "r²SCAN", "program": "dft", "known_error": "In our tests on 74 crystals, 83 quadrupole couplings of various elements lay typically 10% from the measured ones, and within 25% four times in five, though small ones can be far off."}, "notes": ["The gradients are for atoms at rest. Vzz is the tensor's principal value of largest size. A coupling is the size of eQVzz/h, for the isotope's tabulated quadrupole moment Q (Stone, IAEA, INDC(NDS)-0833, 2021). A site's number counts its element's sites in the structure's order.", "Spin–orbit coupling is left out, which can move the gradients at and beside I. In our tests it moved some heavy elements' by next to nothing, and Bi's in Bi₂Se₃ by over half.", "The remaining notes are on the crystal's structure and ground state.", "The gap in r²SCAN is typically 20 to 30% too narrow, by our tests."], "caution": "Some of these results are doubtful; see the notes after them.", "values": {"sites": {"Ba": {"Vzz_1e21_V_per_m2": 7.0, "asymmetry": 0.38, "isotope": "137Ba", "quadrupole_coupling_size_MHz": 39.9, "highest_NQR_line_MHz": 20.4}, "Zr": {"Vzz_1e21_V_per_m2": -2.15, "asymmetry": 0.91, "isotope": "91Zr", "quadrupole_coupling_size_MHz": 9.15, "highest_NQR_line_MHz": 2.46}, "I1": {"Vzz_1e21_V_per_m2": -53.9, "asymmetry": 0.22, "Vzz_axis": "at 53° to its shortest bond (to O)", "isotope": "127I", "quadrupole_coupling_size_MHz": 897, "highest_NQR_line_MHz": 267}, "I2": {"Vzz_1e21_V_per_m2": -55.7, "asymmetry": 0.12, "Vzz_axis": "at 56° to its shortest bond (to O)", "isotope": "127I", "quadrupole_coupling_size_MHz": 927, "highest_NQR_line_MHz": 277}, "I3": {"Vzz_1e21_V_per_m2": -55.2, "asymmetry": 0.31, "Vzz_axis": "at 53° to its shortest bond (to O)", "isotope": "127I", "quadrupole_coupling_size_MHz": 918, "highest_NQR_line_MHz": 270}, "I4": {"Vzz_1e21_V_per_m2": -57.3, "asymmetry": 0.3, "Vzz_axis": "at 44° to its shortest bond (to O)", "isotope": "127I", "quadrupole_coupling_size_MHz": 953, "highest_NQR_line_MHz": 281}, "I5": {"Vzz_1e21_V_per_m2": -56.7, "asymmetry": 0.23, "Vzz_axis": "at 54° to its shortest bond (to O)", "isotope": "127I", "quadrupole_coupling_size_MHz": 944, "highest_NQR_line_MHz": 280}, "I6": {"Vzz_1e21_V_per_m2": -55.2, "asymmetry": 0.24, "Vzz_axis": "at 55° to its shortest bond (to O)", "isotope": "127I", "quadrupole_coupling_size_MHz": 918, "highest_NQR_line_MHz": 272}, "O1": {"Vzz_1e21_V_per_m2": 15.3, "asymmetry": 0.24, "isotope": "17O", "quadrupole_coupling_size_MHz": 9.48, "highest_NQR_line_MHz": 2.81}, "O2": {"Vzz_1e21_V_per_m2": 14.3, "asymmetry": 0.21, "isotope": "17O", "quadrupole_coupling_size_MHz": 8.82, "highest_NQR_line_MHz": 2.62}, "O3": {"Vzz_1e21_V_per_m2": 14.9, "asymmetry": 0.11, "isotope": "17O", "quadrupole_coupling_size_MHz": 9.24, "highest_NQR_line_MHz": 2.76}, "O4": {"Vzz_1e21_V_per_m2": 15.3, "asymmetry": 0.15, "isotope": "17O", "quadrupole_coupling_size_MHz": 9.45, "highest_NQR_line_MHz": 2.82}, "O5": {"Vzz_1e21_V_per_m2": 15.0, "asymmetry": 0.07, "isotope": "17O", "quadrupole_coupling_size_MHz": 9.29, "highest_NQR_line_MHz": 2.79}, "O6": {"Vzz_1e21_V_per_m2": 14.5, "asymmetry": 0.28, "isotope": "17O", "quadrupole_coupling_size_MHz": 8.97, "highest_NQR_line_MHz": 2.65}, "O7": {"Vzz_1e21_V_per_m2": 13.6, "asymmetry": 0.28, "isotope": "17O", "quadrupole_coupling_size_MHz": 8.44, "highest_NQR_line_MHz": 2.49}, "O8": {"Vzz_1e21_V_per_m2": 13.7, "asymmetry": 0.13, "isotope": "17O", "quadrupole_coupling_size_MHz": 8.47, "highest_NQR_line_MHz": 2.53}, "O9": {"Vzz_1e21_V_per_m2": 13.3, "asymmetry": 0.26, "isotope": "17O", "quadrupole_coupling_size_MHz": 8.25, "highest_NQR_line_MHz": 2.44}, "O10": {"Vzz_1e21_V_per_m2": 15.3, "asymmetry": 0.15, "isotope": "17O", "quadrupole_coupling_size_MHz": 9.46, "highest_NQR_line_MHz": 2.83}, "O11": {"Vzz_1e21_V_per_m2": 14.8, "asymmetry": 0.07, "isotope": "17O", "quadrupole_coupling_size_MHz": 9.19, "highest_NQR_line_MHz": 2.75}, "O12": {"Vzz_1e21_V_per_m2": 14.1, "asymmetry": 0.13, "isotope": "17O", "quadrupole_coupling_size_MHz": 8.73, "highest_NQR_line_MHz": 2.61}, "O13": {"Vzz_1e21_V_per_m2": 13.9, "asymmetry": 0.14, "isotope": "17O", "quadrupole_coupling_size_MHz": 8.62, "highest_NQR_line_MHz": 2.58}, "O14": {"Vzz_1e21_V_per_m2": 12.2, "asymmetry": 0.1, "isotope": "17O", "quadrupole_coupling_size_MHz": 7.55, "highest_NQR_line_MHz": 2.26}, "O15": {"Vzz_1e21_V_per_m2": 13.5, "asymmetry": 0.03, "isotope": "17O", "quadrupole_coupling_size_MHz": 8.37, "highest_NQR_line_MHz": 2.51}, "O16": {"Vzz_1e21_V_per_m2": 13.2, "asymmetry": 0.21, "isotope": "17O", "quadrupole_coupling_size_MHz": 8.14, "highest_NQR_line_MHz": 2.42}, "O17": {"Vzz_1e21_V_per_m2": 15.3, "asymmetry": 0.04, "isotope": "17O", "quadrupole_coupling_size_MHz": 9.5, "highest_NQR_line_MHz": 2.85}, "O18": {"Vzz_1e21_V_per_m2": 14.6, "asymmetry": 0.06, "isotope": "17O", "quadrupole_coupling_size_MHz": 9.04, "highest_NQR_line_MHz": 2.71}}}, "structure": {"cell": {"a": 7.807, "b": 7.81, "c": 14.816, "alpha": 90.86, "beta": 103.24, "gamma": 91.25}, "sites": [["Ba", "2i", 0.1866, 0.0519, 0.3957], ["Zr", "2i", 0.388, 0.4887, 0.8105], ["I", "2i", 0.0328, 0.5323, 0.3464], ["I", "2i", 0.153, 0.1043, 0.8438], ["I", "2i", 0.2168, 0.2446, 0.1289], ["I", "2i", 0.3087, 0.7439, 0.0175], ["I", "2i", 0.3361, 0.8463, 0.6516], ["I", "2i", 0.4666, 0.3347, 0.5796], ["O", "2i", 0.0783, 0.7448, 0.0109], ["O", "2i", 0.1066, 0.4092, 0.7665], ["O", "2i", 0.1198, 0.0516, 0.7216], ["O", "2i", 0.1466, 0.8731, 0.5573], ["O", "2i", 0.1473, 0.3607, 0.3076], ["O", "2i", 0.1748, 0.0583, 0.1924], ["O", "2i", 0.1942, 0.7053, 0.3543], ["O", "2i", 0.2382, 0.3486, 0.5197], ["O", "2i", 0.2445, 0.6577, 0.7013], ["O", "2i", 0.2538, 0.9035, 0.881], ["O", "2i", 0.2812, 0.1431, 0.033], ["O", "2i", 0.319, 0.584, 0.9269], ["O", "2i", 0.3599, 0.2312, 0.8582], ["O", "2i", 0.358, 0.5768, 0.1083], ["O", "2i", 0.4458, 0.3576, 0.6989], ["O", "2i", 0.4433, 0.2935, 0.1988], ["O", "2i", 0.4817, 0.1038, 0.5796], ["O", "2i", 0.4784, 0.7324, 0.5912]], "relaxed_in": "r²SCAN", "starting_structure": "a measured one from the Crystallography Open Database"}, "ground_state": {"method": "r²SCAN", "program": "dft", "energy_above_hull_meV_per_atom": 0, "magnetic_order": "none"}, "notes_on_the_results": {"notes": ["By Löwdin's projections, I2's p orbital along the axis of Vzz holds 1.15 electrons, and the two across it 0.83 each on average; I4's p orbital along the axis of Vzz holds 1.11 electrons, and the two across it 0.83 each on average; I5's p orbital along the axis of Vzz holds 1.16 electrons, and the two across it 0.83 each on average. These counts move charge from anions to cations, so they compare only between sites with like neighbours, and to about 0.03 electron. In our tests such counts followed large changes of a gradient, but not always those of about 10%.", "Where the asymmetry is near 1, Vzz's sign and axis say little."]}, "run_times": {"this_property": ["r²SCAN single point with electric field gradients (52 atoms, 50 k-points): 52 s on 16 vCPUs (Intel Xeon).", "r²SCAN single point (52 atoms, 50 k-points): 79 s on 16 vCPUs (Intel Xeon).", "Together these used 35 vCPU-minutes."]}}